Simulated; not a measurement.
{"formula": "CsK2LiH4", "space_group": "Cmcm", "property": "effective masses", "method": {"name": "r²SCAN without spin–orbit coupling or phonons, as the bare bands' conductivity masses, averaged over each edge's carriers at 300 K", "program": "The DFT code and BoltzTraP2 26.3.1", "known_error": "We have no test on bands as narrow as its holes', whose masses depend strongly on the functional, and whose real carriers often hop as small polarons, while in our tests the electrons' masses of 12 semiconductors were 8% off HSE06's."}, "notes": ["A carrier's mass is the harmonic mean over directions.", "The distance to the next band is the least at one k-point, among the states within 0.1 eV of the edge.", "The remaining notes are on the crystal's structure and ground state.", "The gap in r²SCAN is typically 20 to 30% too narrow, by our tests."], "structure": {"cell": {"a": 3.911, "b": 13.393, "c": 13.218}, "sites": [["Cs", "4c", 0, 0.0966, 0.25], ["K", "8f", 0, 0.3649, 0.0459], ["Li", "4c", 0, 0.8171, 0.25], ["H", "4a", 0, 0, 0], ["H", "4c", 0, 0.3904, 0.25], ["H", "8f", 0, 0.2596, 0.6318]], "relaxed_in": "r²SCAN", "starting_structure": "a calculated one from the Alexandria database"}, "values": {"electron_mass_mₑ": 0.66, "electron_masses_by_direction_mₑ": {"along a": 0.59, "along c": 0.69, "along b": 0.7}, "electron_density_of_states_mass_mₑ": 0.72, "effective_density_of_conduction_states_at_300_K_per_cm3": 1.5e+19, "conduction_bottom_at": "Γ", "distance_to_the_next_conduction_band_eV": 0.26, "hole_mass_mₑ": 3.6, "hole_masses_by_direction_mₑ": {"along a": 2.5, "along c": 4.3, "along b": 4.8}, "hole_density_of_states_mass_mₑ": 6.3, "effective_density_of_valence_states_at_300_K_per_cm3": 4e+20, "valence_top_at": "Γ", "distance_to_the_next_valence_band_eV": 0.0}, "ground_state": {"method": "r²SCAN", "program": "dft", "energy_above_hull_meV_per_atom": 28, "magnetic_order": "none"}, "run_times": {"this_property": ["r²SCAN single point with band energies, 5 runs (16 atoms, 24 k-points): from 7 s (bands at 211 k-points) to 16 s (bands at 320 k-points) on 16 vCPUs (Intel Xeon), summing to 57 s.", "r²SCAN single point with band energies (16 atoms, 24 k-points, bands at 4 k-points): 9 s on 4 vCPUs (Intel Xeon).", "BoltzTraP2, band interpolation and Boltzmann transport (16 atoms, 7 bands, 487 irreducible k-points): 16 s on 4 vCPUs (AMD EPYC).", "Together these used 17 vCPU-minutes."]}}